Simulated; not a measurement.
{"formula": "Mn3SnO6", "space_group": "Pc", "property": "band gap and magnetic moments under pressure", "method": {"name": "r²SCAN+U (U = 1.7 eV on Mn), from cells of slightly less and more volume with the shape and atoms relaxed, at 0 K", "program": "dft", "known_error": "In our tests of r²SCAN on nine mostly stiff crystals without moments, the gap's dE/d ln V was on average 1.0 eV from the measured one and its dE/dP 7 meV per GPa, though a soft crystal's error per GPa can be many times that, and those tests say nothing of a magnet's slopes."}, "notes": ["The slopes leave out spin–orbit coupling, which can change them.", "The remaining notes are on the crystal's structure and ground state.", "In our tests on oxides, the gap in r²SCAN with a U missed measured ones by 0.5 eV on average, and was about as often too wide as too narrow.", "r²SCAN+U can choose the wrong magnetic order, or give one to a crystal that really has none.", "With a U, an order of the d orbitals can distort a crystal far more than it really does."], "caution": "Some of these results are doubtful; see the notes after them.", "structure": {"cell": {"a": 5.076, "b": 5.232, "c": 9.574, "beta": 120.86}, "sites": [["Mn", "2a", 0, 0.1839, 0], ["Mn", "2a", 0.209, 0.2457, 0.718], ["Mn", "2a", 0.4184, 0.3036, 0.4525], ["Sn", "2a", 0.7062, 0.2587, 0.2128], ["O", "2a", 0.0905, 0.0678, 0.2612], ["O", "2a", 0.3059, 0.4593, 0.1356], ["O", "2a", 0.3813, 0.0362, 0.607], ["O", "2a", 0.6389, 0.3395, 0.9802], ["O", "2a", 0.7831, 0.1407, 0.435], ["O", "2a", 0.9907, 0.4249, 0.8025]], "relaxed_in": "r²SCAN+U (U = 1.7 eV on Mn)", "starting_structure": "a calculated one from the Alexandria database"}, "values": {"gap_slope_with_pressure_meV_per_GPa": -7.1, "gap_slope_with_log_volume_eV": 1.0, "least_direct_gap_slope_with_log_volume_eV": 0.9, "log_moment_slope_with_log_volume": 0.19, "hydrostatic_bulk_modulus_GPa": 140}, "ground_state": {"method": "r²SCAN+U", "program": "dft", "energy_above_hull_meV_per_atom": 87, "band_gap_eV": 0.87, "band_gap_with_spin_orbit_eV": 0.87, "magnetic_order": "antiferromagnetic"}, "notes_on_the_results": {"notes": ["With 2% less and more volume (steps of 0.02 in ln V), and the shape and atoms relaxed, in the same magnetic order, the pressure changes by +3.01 and −2.61 GPa, which is a bulk modulus of 140 GPa. Each 1% of volume changes a by 0.23%, b by 0.13% and c by 0.53%, and the angles too.", "The r²SCAN+U gap changes by −19 meV when squeezed and by +21 meV when stretched, so dE/d ln V is 1.00 eV and dE/dP is −7.1 meV per GPa.", "The least direct gap changes by −18 meV when squeezed and by +18 meV when stretched, so its dE/d ln V is 0.90 eV and its dE/dP is −6.4 meV per GPa.", "The integral of the spin density's size, which is 1.32 μB per atom, changes by −0.39% when squeezed and by +0.37% when stretched, so d ln m/d ln V is 0.19.", "A slope of under 1 eV in the volume is within the method's error, so even its sign is unsure.", "The remaining notes are on the crystal's structure and ground state.", "The crystal's relaxation began in space group P2_1/c with 20 atoms in the primitive cell, and didn't keep that symmetry.", "Against the structure on which the magnetic orders were first compared, the lowest one's relaxation shifts atoms by up to 0.18 Å."]}, "run_times": {"this_property": ["r²SCAN+U relaxation in a fixed cell, 9 runs (20 atoms, 200 k-points, spin-polarised): from 1.7 min (2 steps) to 5.6 min (7 steps) on 16 vCPUs, summing to 31 min.", "r²SCAN+U single point with band energies, 3 runs (20 atoms, 200 k-points, bands at 102 k-points, spin-polarised): 54 to 80 s each on 16 vCPUs, summing to 3.4 min.", "Together these used 9.2 vCPU-hours."]}}